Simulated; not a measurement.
{"formula": "Ba3PbCl8", "space_group": "I4/mmm", "property": "effective masses", "method": {"name": "r²SCAN+rVV10 without spin–orbit coupling or phonons, as the bare bands' conductivity masses, averaged over each edge's carriers at 300 K", "program": "The DFT code and BoltzTraP2 26.3.1", "known_error": "Without spin–orbit coupling, masses in compounds of Tl, Pb, Bi, Po or At can be far off, and in our tests on two lead chalcogenides were about four times the measured ones or more."}, "notes": ["A carrier's mass is the harmonic mean over directions.", "The distance to the next band is the least at one k-point, among the states within 0.1 eV of the edge.", "Spin–orbit coupling on its heavy atoms can change the masses markedly.", "Coordinates of k are in the reciprocal axes of the conventional cell.", "The remaining notes are on the crystal's structure and ground state.", "Without spin–orbit coupling, the gap in r²SCAN+rVV10 of a halide of Tl or Pb is typically about 10% too narrow.", "With spin–orbit coupling a gap in r²SCAN+rVV10 is usually too narrow, so it needn't be nearer the real one than the gap without."], "values": {"electron_mass_mₑ": 1.1, "electron_masses_by_direction_mₑ": {"in the ab plane": 0.74, "along c": 45}, "electron_density_of_states_mass_mₑ": 4.2, "effective_density_of_conduction_states_at_300_K_per_cm3": 2.2e+20, "conduction_bottom_at": "zone-boundary point k = (0.5, 0, 0.5)", "distance_to_the_next_conduction_band_eV": 0.19, "hole_mass_mₑ": 2.0, "hole_masses_by_direction_mₑ": {"in the ab plane": 1.6, "along c": 5.2}, "hole_density_of_states_mass_mₑ": 2.9, "effective_density_of_valence_states_at_300_K_per_cm3": 1.3e+20, "valence_top_at": "zone-boundary point k = (0.5, 0.5, 0.5)", "distance_to_the_next_valence_band_eV": 0.18}, "structure": {"cell": {"a": 7.208, "c": 14.403}, "sites": [["Ba", "2a", 0, 0, 0], ["Ba", "4d", 0, 0.5, 0.25], ["Pb", "2b", 0, 0, 0.5], ["Cl", "16m", 0.2442, 0.2442, 0.3776]], "relaxed_in": "r²SCAN+rVV10", "starting_structure": "a calculated one, made by putting other elements into a structure from the Materials Project or the Crystallography Open Database and relaxing it with the learned potential PET-OMat"}, "ground_state": {"method": "r²SCAN+rVV10", "program": "dft", "energy_above_hull_meV_per_atom": 26, "magnetic_order": "none"}, "run_times": {"this_property": ["r²SCAN+rVV10 single point with band energies (12 atoms, 32 k-points, bands at 20 k-points): 15 s on 4 vCPUs (Intel Xeon).", "r²SCAN+rVV10 single point with band energies, 4 runs (12 atoms, 32 k-points): from 10 s (bands at 136 k-points) to 30 s (bands at 320 k-points) on 16 vCPUs (Intel Xeon), summing to 70 s.", "BoltzTraP2, band interpolation and Boltzmann transport (12 atoms, 13 bands, 375 irreducible k-points): 7 s on 4 vCPUs (AMD EPYC).", "Together these used 20 vCPU-minutes."]}}